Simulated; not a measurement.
{"formula": "K2CeYSe4", "space_group": "P2/m", "property": "Bader charges", "method": {"name": "r²SCAN+rVV10, with Bader's analysis of the density", "program": "our DFT code", "known_error": "In our tests on over 100 crystals, our DFT code's and VASP's mean charges of an element differed by 0.01 e in the median, and by about 0.3 e at most, in perchlorates, where our DFT code's match a calculation with all the electrons."}, "notes": ["A Bader charge is not an oxidation state: in a salt it's usually smaller, and in an alloy it also counts how the atoms share the space.", "Our own script averages the atoms' charges, and gives any maximum of the density on a bond between two like atoms of a non-metal or metalloid to those atoms.", "The remaining notes are on the crystal's structure and ground state.", "r²SCAN leaves the 4f electron of trivalent Ce at the Fermi level, which can make an insulator a metal. A partly filled 4f shell has several states in r²SCAN, and a calculation can end in one that is up to 0.1 eV per atom above the lowest.", "r²SCAN+rVV10 can choose the wrong magnetic order, or give one to a crystal that really has none."], "caution": "The crystal's structure or ground state is in some doubt; see the notes after the results.", "values": {"mean_charges_e": {"K": 0.8, "Ce": 1.81, "Y": 1.98, "Se": -1.35}, "mean_basin_volumes_Å3": {"K": 21.5, "Ce": 21.2, "Y": 15.6, "Se": 39.8}}, "structure": {"cell": {"a": 7.403, "b": 4.272, "c": 7.942, "beta": 108.06}, "sites": [["K", "1a", 0, 0, 0], ["K", "1e", 0.5, 0.5, 0], ["Ce", "1f", 0, 0.5, 0.5], ["Y", "1g", 0.5, 0, 0.5], ["Se", "2m", 0.2462, 0, 0.7125], ["Se", "2n", 0.2716, 0.5, 0.2909]], "relaxed_in": "r²SCAN+rVV10", "starting_structure": "a calculated one from the Alexandria database"}, "ground_state": {"method": "r²SCAN+rVV10", "program": "our DFT code", "energy_above_hull_meV_per_atom": 6, "magnetic_order": "ferromagnetic", "kind_of_order_is_decided_in_this_method": false}, "notes_on_the_results": {"notes": ["The remaining notes are on the crystal's structure and ground state.", "The magnetic order is undecided, since the lowest states are too close to rank with confidence.", "The gap depends on the order: in r²SCAN+rVV10 and on the same k-points, another state, with opposed spins and no net moment, has a gap that is 0.07 eV wider.", "Beside the open 4f shell of trivalent Ce, the gap in r²SCAN+rVV10 usually opens at the 4f levels, and one of this size was typically a third of HSE06's in our tests."]}, "run_times": {"this_property": ["Our DFT code, r²SCAN+rVV10 single point with Bader charges (8 atoms, 168 k-points, spin-polarised): 61 s on 16 vCPUs (Intel Xeon)."]}}